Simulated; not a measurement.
{"formula": "Bi3NbO7", "space_group": "P-1", "property": "spin–orbit splittings at the band edges", "method": {"name": "r²SCAN with spin–orbit coupling", "program": "dft", "known_error": "In our tests on 11 semiconductors with no atom heavier than tellurium, r²SCAN's split-off energies were typically 5% under the measured ones (in Carrier and Wei, arXiv:cond-mat/0403409), while its gaps are usually too narrow, and its spin splittings have had only one test against measurement (Sakano et al., arXiv:1205.3005)."}, "notes": ["The bands, and so the gap, were made self-consistent with spin–orbit coupling, with no atom moved.", "The crystal has an inversion, which with time reversal keeps every level twofold, so no band's spins are split.", "Coordinates of k are in the reciprocal axes of the conventional cell.", "The remaining notes are on the crystal's structure and ground state.", "With spin–orbit coupling a gap in r²SCAN is usually too narrow, so it needn't be nearer the real one than the gap without."], "values": {"r²SCAN_gap_without_the_coupling_eV": 2.77, "r²SCAN_gap_with_the_coupling_eV": 2.51, "valence_top_at": "zone-boundary point k = (0.5, 0.5, 0)", "conduction_bottom_at": "near k = (0.27, 0.09, −0.43)", "valence_spin_splitting_meV": 0, "valence_spin_splitting_coefficient_α_eV_Å": 0, "conduction_spin_splitting_meV": 0, "conduction_spin_splitting_coefficient_α_eV_Å": 0}, "structure": {"cell": {"a": 6.657, "b": 6.966, "c": 7.64, "alpha": 73.15, "beta": 88.9, "gamma": 75.6}, "sites": [["Bi", "2i", 0.2599, 0.4884, 0.3805], ["Bi", "2i", 0.2657, 0.5389, 0.8719], ["Bi", "2i", 0.4841, 0.0148, 0.7569], ["Nb", "1a", 0, 0, 0], ["Nb", "1b", 0, 0, 0.5], ["O", "2i", 0.0924, 0.9295, 0.7684], ["O", "2i", 0.1036, 0.6978, 0.1264], ["O", "2i", 0.0972, 0.697, 0.5278], ["O", "2i", 0.2752, 0.0392, 0.4337], ["O", "2i", 0.2753, 0.0501, 0.0331], ["O", "2i", 0.4736, 0.3819, 0.689], ["O", "2i", 0.4725, 0.3343, 0.1292]], "relaxed_in": "r²SCAN", "starting_structure": "a guess, made by putting other elements into another crystal's structure, and relaxing or resizing it with learned potentials"}, "ground_state": {"method": "r²SCAN", "program": "dft", "energy_above_hull_meV_per_atom": 0, "magnetic_order": "none"}, "notes_on_the_results": {"notes": ["Without the coupling, neither edge is a threefold level that lies clear of the other bands, so no split-off energy is given.", "The remaining notes are on the crystal's structure and ground state.", "Without spin–orbit coupling, a wide gap in r²SCAN of an oxide of Bi is typically within about 10% of the measured edge of absorption."]}, "run_times": {"this_property": ["r²SCAN+SOC single point with band energies (22 atoms, 36 k-points, with a search for the band edges over many further k-points): 31 s on 16 vCPUs (AMD EPYC)."]}}